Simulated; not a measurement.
{"formula": "HfZrN2", "space_group": "R-3m", "property": "surface energy and work function", "of": {"face": "(1 0 -1 1)", "terminations": ["half a plane of N, with Zr at 0.68 Å beneath it as cut", "half a plane of N, with Hf at 0.70 Å beneath it as cut"]}, "method": {"name": "r²SCAN on a slab", "program": "dft", "known_error": "In our r²SCAN tests, work functions were 0.2 eV too low on average and up to 0.7 (37 faces of 16 crystals), and five elements' mean surface energies within 21% of measurement; compounds' are untested."}, "notes": ["The surface stress is rough: in our test on one face of a metal, it went from 0.8 to 1.9 N/m with the mesh and the thickness.", "The cut leaves half of one plane on each side, and a face that ends in a whole plane can have very different values.", "The slab's two sides differ, so its energy and stress are their means, and any pair of numbers is in the order of the terminations.", "The slab is bare and stoichiometric. A learned potential (PET-OMat) chose its cut and starting positions, from which r²SCAN relaxed it, with its middle held. A reconstruction may have been missed, and no other thickness was tried.", "The values leave out spin–orbit coupling."], "values": {"mean_surface_energy_J_per_m2": 2.28, "work_function_eV": [3.41, 3.57], "mean_tensile_surface_stress_averaged_over_directions_N_per_m": 1.1, "outer_atoms_move_out_from_slab_middle_A": [{"N": -0.21}, {"N": -0.21}]}, "structure": {"cell": {"a": 3.216, "c": 15.854}, "sites": [["Hf", "3a", 0, 0, 0], ["Zr", "3b", 0, 0, 0.5], ["N", "6c", 0, 0, 0.2538]], "relaxed_in": "r²SCAN", "starting_structure": "a calculated one from the Materials Project", "slab": {"atoms": 48, "thickness_A": 16.5, "surface_cell": {"a": 5.6, "b": 6.43, "gamma": 73.3}}}, "ground_state": {"method": "r²SCAN", "program": "dft", "energy_above_hull_meV_per_atom": 50, "magnetic_order": "none"}, "notes_on_the_results": {"notes": ["The cut breaks 17.4 Hf–Zr (3.23 Å), 14.5 Hf–N (2.24 Å), 14.5 Zr–N (2.31 Å), 11.6 Hf–Hf (3.22 Å) and 11.6 Zr–Zr (3.22 Å) bonds per nm², for the two new faces together.", "Another cut of this face gives 2.36 J/m², as the mean of its two sides.", "Another cut of this face gives 2.31 J/m².", "The remaining notes are on the crystal's structure and ground state.", "The crystal lies 50 meV per atom above another structure of this formula, one from Alexandria in space group P6_3/mmc."]}, "run_times": {"this_property": ["The learned potential PET-OMat, first guess at the structure, which DFT may not use (4 atoms): 9 s on 4 vCPUs (Intel Xeon).", "The learned potential PET-OMat, screening and relaxations of candidate slabs, 3 runs (at most 112 atoms): from 26 s (1 face) to 95 s (13 faces) on 16 vCPUs, summing to 2.6 min.", "r²SCAN relaxation in a fixed cell (28 atoms, 72 k-points, cell with vacuum, 6 steps): 4 s on one H100 GPU.", "r²SCAN single point (28 atoms, 153 k-points, cell with vacuum): 47 s on 16 vCPUs (Intel Xeon).", "r²SCAN single point (4 atoms, 4,437 k-points): 50 s on 4 vCPUs (Intel Xeon 6975P-C).", "r²SCAN relaxation in a fixed cell, 5 runs (cell with vacuum): from 30 s (24 atoms, 84 k-points, 6 steps) to 2.2 min (48 atoms, 42 k-points, 6 steps) on 16 vCPUs (AMD EPYC), summing to 5.7 min.", "r²SCAN single point, 8 runs: from 19 s (24 atoms, 170 k-points, cell with vacuum) to 2.3 min (48 atoms, 90 k-points, cell with vacuum) on 16 vCPUs (AMD EPYC), summing to 6.4 min.", "r²SCAN single point (4 atoms, 4,080 k-points): 80 s on 4 vCPUs (AMD EPYC).", "Together these used 4.3 vCPU-hours and 4 s of an H100.", "These runs were for 6 cuts of its faces together."]}}